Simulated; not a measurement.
{"formula": "C26H16CuN4O4", "space_group": "P-1", "property": "orbital make-up of the electronic states", "method": {"name": "r²SCAN+rVV10, with Löwdin's projections of the states", "program": "our DFT code", "known_error": "In our tests on 61 crystals, our DFT code and VASP agreed within 0.05 eV on a centre and 1 point on a share nine times in ten, but another choice of orbitals often changes a share by 10 to 60% of itself, and typically moves a centre by 0.1 eV, or by 0.3 for an early metal's d and 0.7 for a metal's p."}, "notes": ["Our DFT code projects the states on free atoms' orbitals, made orthogonal by Löwdin's method, and our own script averages over energy, so counts and shares are approximate.", "A shell's centre is the mean energy of the middle 80% of its filled states, over all its element's atoms, and its marks are the means around their 10% and 90% points. Its count includes its share of the bonds, so a formally empty shell has one too.", "Energies are from the valence-band top, and states are counted down to −12 eV. A shell may have gaps between its marks, so its centre is a mean and needn't be a level. Weight in a distant band can pull a mark far out, and the centre too.", "The shares of the highest filled and the lowest empty state are means over any states that are degenerate with them. Those within 0.3 eV can differ, since a flatter band nearby can outweigh that state.", "The rest of the states lies in shells that aren't named, such as most elements' outer s, or in no orbital, as between the atoms. Most metals' empty p shells aren't projected on, so their neighbours' counts and shares take in part of that weight.", "The remaining notes are on the crystal's structure and ground state.", "r²SCAN binds monovalent Cu in oxides too weakly against divalent Cu and the metal, by about 0.1 eV for each Cu atom in our test against measurement. So it makes Cu₂O unstable against CuO and Cu, though the real one is stable.", "Without a U, the gap in r²SCAN+rVV10 of a compound with moments on an open d shell can be several times too narrow.", "r²SCAN+rVV10 can choose the wrong magnetic order, or give one to a crystal that really has none."], "caution": "Some of these results are doubtful; see the notes after them.", "values": {"filled_shells": {"N 2p": {"electrons_per_atom": 3.6, "centre_eV": -4.34, "lower_mark_eV": -8.4, "upper_mark_eV": -2.1}, "H 1s": {"electrons_per_atom": 0.7, "centre_eV": -6.25, "lower_mark_eV": -10.1, "upper_mark_eV": -3.5}, "Cu 3d": {"electrons_per_atom": 9.3, "centre_eV": -2.24, "lower_mark_eV": -4.4, "upper_mark_eV": -1.1}, "C 2p": {"electrons_per_atom": 2.6, "centre_eV": -5.16, "lower_mark_eV": -9.4, "upper_mark_eV": -1.6}, "O 2p": {"electrons_per_atom": 4.7, "centre_eV": -3.42, "lower_mark_eV": -7.3, "upper_mark_eV": -0.9}}, "shares_within_0.3_eV_of_the_valence_band_top_percent": {"O 2p": 32, "Cu 3d": 32, "N 2p": 19, "C 2p": 7, "H 1s": 2, "the rest": 9}, "shares_within_0.3_eV_of_the_conduction_band_bottom_percent": {"Cu 3d": 34, "C 2p": 30, "N 2p": 18, "O 2p": 11, "H 1s": 1, "the rest": 7}, "shares_of_the_highest_filled_state_percent": {"O 2p": 32, "Cu 3d": 31, "N 2p": 19, "C 2p": 7, "H 1s": 2, "the rest": 9}, "shares_of_the_lowest_empty_state_percent": {"Cu 3d": 57, "O 2p": 18, "N 2p": 12, "C 2p": 3, "H 1s": 1, "the rest": 9}, "other_spins_edge_below_the_valence_band_top_eV": 0.67, "other_spins_edge_above_the_conduction_band_bottom_eV": 0.02, "top_and_bottom_have_opposite_spins": true}, "structure": {"cell": {"a": 5.064, "b": 9.127, "c": 12.045, "alpha": 106.39, "beta": 85.09, "gamma": 99.7}, "sites": [["N", "2i", 0.1847, 0.5709, 0.2854], ["N", "2i", 0.2006, 0.8229, 0.9953], ["H", "2i", 0.0353, 0.3282, 0.133], ["H", "2i", -0.0555, 0.0766, 0.4485], ["H", "2i", 0.1645, 0.4468, 0.8608], ["H", "2i", 0.1816, 0.5944, 0.5772], ["H", "2i", 0.2112, 0.1933, 0.6259], ["H", "2i", 0.3221, 0.2604, 0.8683], ["H", "2i", 0.4472, 0.7181, 0.752], ["H", "2i", 0.4651, 0.9518, 0.1218], ["Cu", "1a", 0, 0, 0], ["C", "2i", 0.0787, 0.0873, 0.2323], ["C", "2i", 0.1248, 0.6823, 0.9238], ["C", "2i", 0.1375, 0.1472, 0.4449], ["C", "2i", 0.2402, 0.5547, 0.9217], ["C", "2i", 0.2355, 0.1696, 0.3383], ["C", "2i", 0.3137, 0.6263, 0.3657], ["C", "2i", 0.2841, 0.2134, 0.5434], ["C", "2i", 0.3718, 0.6675, 0.5716], ["C", "2i", 0.4001, 0.8378, 0.0662], ["C", "2i", 0.4686, 0.6942, 0.4654], ["C", "2i", 0.4408, 0.5676, 0.998], ["C", "2i", 0.4786, 0.2851, 0.9295], ["C", "2i", 0.4801, 0.2638, 0.3309], ["O", "2i", 0.1242, 0.0072, 0.7622], ["O", "2i", 0.1778, 0.1213, 0.1389]], "relaxed_in": "r²SCAN+rVV10", "starting_structure": "a measured one from the Crystallography Open Database"}, "ground_state": {"method": "r²SCAN+rVV10", "program": "our DFT code", "energy_above_hull_meV_per_atom": 253, "magnetic_order": "ferromagnetic", "kind_of_order_is_decided_in_this_method": false}, "notes_on_the_results": {"notes": ["What a shell has below the lowest energy that is counted, as in the 2s bands of N, O and F, is left out, so its count can be short. That limit may run through a band here, so the marks and centres of H 1s may depend on it.", "The remaining notes are on the crystal's structure and ground state.", "The crystal's relaxation moved far from the starting structure.", "Its volume ends 7% smaller than in the measured structure from which it began. The calculation leaves out thermal and zero-point expansion.", "The magnetic order is undecided, since the lowest states are too close to rank with confidence."]}, "run_times": {"this_property": ["Our DFT code, r²SCAN+rVV10 single point with density of states (51 atoms, 45 k-points, 385-point k-mesh for the density of states, spin-polarised): 5.0 min on 16 vCPUs (AMD EPYC)."]}}